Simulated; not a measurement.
{"formula": "CaRu2Ga3", "space_group": "Cmcm", "property": "Mössbauer parameters", "of": {"nucleus": "99Ru"}, "method": {"name": "r²SCAN", "program": "dft", "known_error": "In our tests its isomer shifts missed 11 measured ones by 0.06 mm/s on average, of a range of 1.9."}, "notes": ["The parameters are for atoms at rest. Velocities are for the γ ray of 89.4 keV. The coupling is eQVzz, for the excited level's tabulated quadrupole moment Q of +231 mb (Stone, IAEA, INDC(NDS)-0833, 2021).", "The isomer shift is against Ru metal, from the density at the nucleus by a straight line that is fitted to the measured shifts of 11 sites. Four of those are complex ions, which we calculated in salts of our own choice. We haven't compared this nucleus's calculated couplings with measured ones."], "structure": {"cell": {"a": 9.64, "b": 7.759, "c": 5.788}, "sites": [["Ca", "4c", 0, 0.1484, 0.25], ["Ru", "8e", 0.2916, 0, 0], ["Ga", "4c", 0, 0.5349, 0.25], ["Ga", "8g", 0.1938, 0.773, 0.25]], "relaxed_in": "r²SCAN", "starting_structure": "a calculated one from the Open Quantum Materials Database"}, "values": {"sites": {"Ru": {"isomer_shift_mm_per_s": -0.43, "quadrupole_coupling_mm_per_s": -0.79, "Vzz_1e21_V_per_m2": -10.2, "asymmetry": 0.0, "Vzz_axis": "along c"}}}, "ground_state": {"method": "r²SCAN", "program": "dft", "energy_above_hull_meV_per_atom": 21, "magnetic_order": "none"}, "notes_on_the_results": {"notes": ["By Löwdin's projections, Ru's d orbitals hold 7.56 electrons, and dxy + dx²−y² − (dxz + dyz)/2 − dz² is +0.16, with z along the axis of Vzz. These counts move charge from anions to cations, so they compare only between sites with like neighbours, and to about 0.03 electron. A positive imbalance makes Vzz more positive, but uneven p orbitals, which aren't counted, often outweigh it."]}, "run_times": {"this_property": ["r²SCAN single point with electric field gradients, 2 runs (12 atoms): 13 s (420 k-points) and 22 s (896 k-points) on 16 vCPUs (AMD EPYC).", "r²SCAN single point (12 atoms, 420 k-points): 16 s on 16 vCPUs (AMD EPYC).", "Together these used 14 vCPU-minutes."]}}